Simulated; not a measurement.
{"formula": "CdInICl2", "space_group": "P2_1/m", "property": "band gap", "method": {"name": "HSE06, without phonons or spin–orbit coupling, but for the values that name the coupling", "program": "dft", "known_error": "In our tests on 31 oxides and halides of Zn, Cd, Ga, In, Ge, Sn or Sb, HSE06's gap was nearly always narrower than the measured one, by 0.55 eV on average."}, "notes": ["HSE06's band edges were sought on its k-mesh, at points where the ground state's bands lie at or near their edges, and where its own levels pointed to a narrower gap. So a place that symmetry doesn't fix is usually taken from those bands, and is only rough.", "The change that spin–orbit coupling makes to the gap is from HSE06 made self-consistent with it.", "Coordinates of k are in the reciprocal axes of the conventional cell."], "caution": "The crystal's structure or ground state is in some doubt; see the notes after the results.", "structure": {"cell": {"a": 8.43, "b": 4.966, "c": 7.198, "beta": 85.24}, "sites": [["Cd", "2e", 0.0906, 0.25, 0.2038], ["In", "2e", 0.3025, 0.25, 0.7207], ["I", "2e", 0.4141, 0.25, 0.2707], ["Cl", "2e", 0.8612, 0.25, 0.4391], ["Cl", "2e", 0.8847, 0.25, 0.933]], "relaxed_in": "r²SCAN+rVV10", "starting_structure": "a calculated one from the Alexandria database"}, "values": {"band_gap_eV": 2.83, "gap_type": "indirect", "valence_top_at": "near k = (0, 0.33, 0.5)", "conduction_bottom_at": "near k = (0.4, 0, −0.27)", "least_direct_gap_eV": 3.09, "least_direct_gap_at": "near k = (0.5, 0, 0.39)", "band_gap_with_spin_orbit_eV": 2.78, "least_direct_gap_with_spin_orbit_eV": 3.03}, "ground_state": {"method": "r²SCAN+rVV10", "program": "dft", "energy_above_hull_meV_per_atom": 68, "band_gap_eV": 2.38, "band_gap_with_spin_orbit_eV": 2.34, "magnetic_order": "none"}, "notes_on_the_results": {"notes": ["The remaining notes are on the crystal's structure and ground state.", "The crystal's relaxation moved far from the starting structure.", "The crystal's strongest bonds, judged by their lengths, formed layers before its relaxation, and now form a three-dimensional network."]}, "run_times": {"this_property": ["HSE06 single point with band energies, 2 runs (10 atoms): 12 s (18 k-points, bands at 3 k-points) and 26 s (36 k-points, bands at 9 k-points) on 16 vCPUs (Intel Xeon).", "HSE06+SOC single point with band energies (10 atoms, 18 k-points, bands at 3 k-points): 44 s on 16 vCPUs (AMD EPYC).", "Together these used 22 vCPU-minutes."]}}